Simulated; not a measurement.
{"formula": "Ca4OCl6", "space_group": "P6_3mc", "property": "infrared spectrum", "method": {"name": "r²SCAN, from the harmonic vibrations at Γ and the Born charges", "program": "dft", "known_error": "In our tests of r²SCAN on 200 measured infrared and Raman lines of 41 crystals, half of the frequencies were within 1.6% and nine in ten within 7%, soft ones worst, but no intensity was compared with a measurement."}, "notes": ["By symmetry, the optical modes are 11E2, seen in Raman spectra alone; 7A1 + 10E1, seen in both Raman and infrared spectra; and 3A2 + 8B1 + 3B2, seen in neither.", "Only a few kinds of bond are examined in naming a mode's motion, so it may also stretch others.", "The lines are at their harmonic, transverse frequencies. Stability away from Γ wasn't calculated. Intensities are areas, averaged over directions and for a mole of the formula as it's written. A relative one has the largest as 100, and is null where symmetry forbids the line. Brackets give the direction of the field that is absorbed. Only the main shares of the kinetic energy are given.", "The remaining notes are on the crystal's structure and ground state.", "The gap of a halide in r²SCAN is typically 25 to 35% too narrow, by our tests."], "caution": "Some of these results are doubtful; see the notes after them.", "structure": {"cell": {"a": 9.055, "c": 6.849}, "sites": [["Ca", "2b", "1/3", "2/3", 0], ["Ca", "6c", 0.1985, 0.8015, 0.4267], ["O", "2b", "1/3", "2/3", 0.3209], ["Cl", "6c", 0.1372, 0.8628, 0.0425], ["Cl", "6c", 0.4635, 0.5365, 0.7178]], "relaxed_in": "r²SCAN", "starting_structure": "a calculated one from the Materials Project"}, "values": {"infrared_active_lines": 17, "strongest_line_cm-1": 412, "its_intensity_km_per_mol": 916, "total_intensity_km_per_mol": 3543, "highest_polar_longitudinal_frequency_cm-1": 476, "lines": [{"frequency_cm-1": 71, "symmetry": "E2", "relative_intensity": null, "raman_active": true, "kinetic_energy": "Ca 64%, Cl 36%"}, {"frequency_cm-1": 91, "symmetry": "B2", "relative_intensity": null, "raman_active": false, "kinetic_energy": "Cl 79%, Ca 21%"}, {"frequency_cm-1": 92, "symmetry": "A2", "relative_intensity": null, "raman_active": false, "kinetic_energy": "Ca 81%, Cl 19%"}, {"frequency_cm-1": 92, "symmetry": "E1 (⊥ c)", "relative_intensity": 12, "raman_active": true, "kinetic_energy": "Cl 60%, Ca 39%"}, {"frequency_cm-1": 94, "symmetry": "E2", "relative_intensity": null, "raman_active": true, "kinetic_energy": "Cl 79%, Ca 20%"}, {"frequency_cm-1": 105, "symmetry": "B1", "relative_intensity": null, "raman_active": false, "kinetic_energy": "Ca 47%, Cl 46%"}, {"frequency_cm-1": 107, "symmetry": "E1 (⊥ c)", "relative_intensity": 6, "raman_active": true, "kinetic_energy": "Cl 70%, Ca 30%"}, {"frequency_cm-1": 111, "symmetry": "E2", "relative_intensity": null, "raman_active": true, "kinetic_energy": "Cl 86%"}, {"frequency_cm-1": 112, "symmetry": "B2", "relative_intensity": null, "raman_active": false, "kinetic_energy": "Ca 71%, Cl 29%"}, {"frequency_cm-1": 117, "symmetry": "E2", "relative_intensity": null, "raman_active": true, "kinetic_energy": "Ca 62%, Cl 34%"}, {"frequency_cm-1": 125, "symmetry": "B1", "relative_intensity": null, "raman_active": false, "kinetic_energy": "Cl 82%, Ca 16%"}, {"frequency_cm-1": 132, "symmetry": "A2", "relative_intensity": null, "raman_active": false, "kinetic_energy": "Cl 99%"}, {"frequency_cm-1": 135, "symmetry": "A1 (∥ c)", "relative_intensity": 12, "raman_active": true, "kinetic_energy": "Cl 86%"}, {"frequency_cm-1": 141, "symmetry": "E1 (⊥ c)", "relative_intensity": 0, "raman_active": true, "kinetic_energy": "Ca 69%, Cl 30%"}, {"frequency_cm-1": 144, "symmetry": "E2", "relative_intensity": null, "raman_active": true, "kinetic_energy": "Cl 96%"}, {"frequency_cm-1": 151, "symmetry": "E2", "relative_intensity": null, "raman_active": true, "kinetic_energy": "Ca 55%, Cl 40%"}, {"frequency_cm-1": 153, "symmetry": "E1 (⊥ c)", "relative_intensity": 95, "raman_active": true, "kinetic_energy": "Cl 54%, Ca 46%"}, {"frequency_cm-1": 153, "symmetry": "A1 (∥ c)", "relative_intensity": 3, "raman_active": true, "kinetic_energy": "Cl 94%"}, {"frequency_cm-1": 161, "symmetry": "E1 (⊥ c)", "relative_intensity": 0, "raman_active": true, "kinetic_energy": "Cl 89%"}, {"frequency_cm-1": 174, "symmetry": "B1", "relative_intensity": null, "raman_active": false, "kinetic_energy": "Cl 88%"}, {"frequency_cm-1": 181, "symmetry": "E2", "relative_intensity": null, "raman_active": true, "kinetic_energy": "Cl 57%, Ca 43%"}, {"frequency_cm-1": 184, "symmetry": "A1 (∥ c)", "relative_intensity": 58, "raman_active": true, "kinetic_energy": "Cl 57%, Ca 41%"}, {"frequency_cm-1": 186, "symmetry": "E1 (⊥ c)", "relative_intensity": 0, "raman_active": true, "kinetic_energy": "Ca 76%, Cl 21%"}, {"frequency_cm-1": 191, "symmetry": "E1 (⊥ c)", "relative_intensity": 31, "raman_active": true, "kinetic_energy": "Cl 69%, Ca 31%"}, {"frequency_cm-1": 196, "symmetry": "E2", "relative_intensity": null, "raman_active": true, "kinetic_energy": "Cl 65%, Ca 35%"}, {"frequency_cm-1": 198, "symmetry": "A1 (∥ c)", "relative_intensity": 2, "raman_active": true, "kinetic_energy": "Cl 87%"}, {"frequency_cm-1": 198, "symmetry": "B1", "relative_intensity": null, "raman_active": false, "kinetic_energy": "Cl 87%"}, {"frequency_cm-1": 201, "symmetry": "E1 (⊥ c)", "relative_intensity": 1, "raman_active": true, "kinetic_energy": "Cl 62%, Ca 36%"}, {"frequency_cm-1": 207, "symmetry": "A2", "relative_intensity": null, "raman_active": false, "kinetic_energy": "Cl 83%, Ca 17%"}, {"frequency_cm-1": 208, "symmetry": "E2", "relative_intensity": null, "raman_active": true, "kinetic_energy": "Cl 76%, Ca 24%"}, {"frequency_cm-1": 220, "symmetry": "B1", "relative_intensity": null, "raman_active": false, "kinetic_energy": "Cl 77%, Ca 23%"}, {"frequency_cm-1": 221, "symmetry": "B2", "relative_intensity": null, "raman_active": false, "kinetic_energy": "Cl 92%"}, {"frequency_cm-1": 230, "symmetry": "A1 (∥ c)", "relative_intensity": 3, "raman_active": true, "kinetic_energy": "Ca 78%, Cl 17%"}, {"frequency_cm-1": 230, "symmetry": "E1 (⊥ c)", "relative_intensity": 6, "raman_active": true, "kinetic_energy": "Cl 87%"}, {"frequency_cm-1": 232, "symmetry": "B1", "relative_intensity": null, "raman_active": false, "kinetic_energy": "Ca 88%"}, {"frequency_cm-1": 249, "symmetry": "E2", "relative_intensity": null, "raman_active": true, "kinetic_energy": "Ca 71%, Cl 29%"}, {"frequency_cm-1": 298, "symmetry": "A1 (∥ c)", "relative_intensity": 0, "raman_active": true, "kinetic_energy": "Ca 98%"}, {"frequency_cm-1": 315, "symmetry": "B1", "relative_intensity": null, "raman_active": false, "kinetic_energy": "Ca 92%"}, {"frequency_cm-1": 412, "symmetry": "E1 (⊥ c)", "relative_intensity": 100, "raman_active": true, "kinetic_energy": "O 86%", "motion": "stretches Ca–O"}, {"frequency_cm-1": 416, "symmetry": "E2", "relative_intensity": null, "raman_active": true, "kinetic_energy": "O 89%", "motion": "stretches Ca–O"}, {"frequency_cm-1": 424, "symmetry": "A1 (∥ c)", "relative_intensity": 58, "raman_active": true, "kinetic_energy": "O 87%", "motion": "stretches Ca–O"}, {"frequency_cm-1": 427, "symmetry": "B1", "relative_intensity": null, "raman_active": false, "kinetic_energy": "O 87%", "motion": "stretches Ca–O"}]}, "ground_state": {"method": "r²SCAN", "program": "dft", "energy_above_hull_meV_per_atom": 0, "magnetic_order": "none"}, "notes_on_the_results": {"notes": ["The second strongest line, at 153 cm⁻¹, is 95% as strong as the strongest, so a small error could make them change places.", "The Born charges, as means over directions and each element's atoms, are 2.44 for Ca, −2.36 for O and −1.24 for Cl. A line's dipole needn't follow from the mean Born charges, since their principal values run from −1.50 to −0.94 for Cl."]}, "run_times": {"this_property": ["r²SCAN DFPT Γ-point phonons, permittivity and Born charges with their ground state (22 atoms, 36 k-points, further k-points of its own for the field's response): 64 s on 16 vCPUs (AMD EPYC)."]}}